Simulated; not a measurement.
{"formula": "RuIrPd2", "space_group": "R3m", "property": "Bader charges", "method": {"name": "r²SCAN, with Bader's analysis of the density", "program": "our DFT code", "known_error": "In our tests on over 100 crystals, our DFT code's and VASP's mean charges of an element differed by 0.01 e in the median, and by about 0.3 e at most, in perchlorates, where our DFT code's match a calculation with all the electrons."}, "notes": ["Sites are numbered by element in the order of the structure's list, and are given only where an element's atoms differ by 0.05 e or more.", "A Bader charge is not an oxidation state: in a salt it's usually smaller, and in an alloy it also counts how the atoms share the space.", "Our own script averages the atoms' charges, and gives any maximum of the density on a bond between two like atoms of a non-metal or metalloid to those atoms.", "Electrons between the atoms, as in an electride, count as an atom's unless the density has a maximum there.", "The values leave out spin–orbit coupling."], "structure": {"cell": {"a": 2.742, "c": 26.502}, "sites": [["Ru", "3a", 0, 0, 0], ["Ir", "3a", 0, 0, 0.2556], ["Pd", "3a", 0, 0, 0.4165], ["Pd", "3a", 0, 0, 0.8368]], "relaxed_in": "r²SCAN", "starting_structure": "a calculated one from the Alexandria database"}, "values": {"mean_charges_e": {"Ru": 0.23, "Ir": -0.1, "Pd": -0.06}, "charges_of_unlike_sites_e": {"Pd1": -0.1, "Pd2": -0.03}, "mean_basin_volumes_Å3": {"Ru": 13.4, "Ir": 14.9, "Pd": 14.6}}, "ground_state": {"method": "r²SCAN", "program": "our DFT code", "energy_above_hull_meV_per_atom": 80, "magnetic_order": "none"}, "run_times": {"this_property": ["Our DFT code, r²SCAN single point with Bader charges (4 atoms, 3,456 k-points): 33 s on 4 vCPUs (AMD EPYC)."]}}